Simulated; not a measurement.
{"formula": "Ag2Sc2USe6", "space_group": "C2/m", "property": "altermagnetism and spin splitting", "method": {"name": "r²SCAN+rVV10", "program": "dft", "known_error": "Its classing of a given order agreed with a second analysis for all 137 antiferromagnets in our tests, so it is as sure as the calculated order and structure."}, "notes": ["These values belong to the calculated collinear order, which may well not be the real one, and another order would have others.", "The values leave out spin–orbit coupling.", "The remaining notes are on the crystal's structure and ground state.", "A partly filled 5f shell has several states in r²SCAN, and a calculation can end in one that is up to 0.1 eV per atom above the lowest, with another gap and another ranking of the magnetic orders.", "The moments on uranium are the spins alone, without the orbital moment, which opposes the spin and is usually as large or larger. The real moments on uranium, and their order, may be quite different, or they may vanish.", "r²SCAN puts the filled 5f levels of uranium too high and the empty ones too low, so the real gap may be much wider than r²SCAN's.", "r²SCAN+rVV10 can choose the wrong magnetic order, or give one to a crystal that really has none."], "values": {"is_altermagnet": false, "largest_spin_moment_within_a_sphere_μB": 2.0}, "structure": {"cell": {"a": 6.892, "b": 11.983, "c": 6.661, "beta": 102.22}, "sites": [["Ag", "4g", 0, 0.1221, 0], ["Sc", "4h", 0, 0.3335, 0.5], ["U", "2c", 0, 0, 0.5], ["Se", "4i", 0.302, 0, 0.2665], ["Se", "8j", 0.222, 0.1744, 0.7324]], "relaxed_in": "r²SCAN+rVV10", "starting_structure": "a calculated one from the Alexandria database"}, "ground_state": {"method": "r²SCAN+rVV10", "program": "dft", "energy_above_hull_meV_per_atom": 33, "magnetic_order": "antiferromagnetic"}, "notes_on_the_results": {"notes": ["In the calculated order, spins are opposed in all of the U–U pairs at 6.66 Å and in all at 6.89 Å. The real crystal's pattern can be another.", "It isn't an altermagnet, since a translation takes one spin's atoms to the other's, which makes the two spins' bands the same at every k-point. None of the orders that were searched is one."]}}